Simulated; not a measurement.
{"formula": "Ti4Ru5In", "space_group": "P4/mmm", "property": "relaxed structure and formation energy", "method": {"name": "r²SCAN", "program": "dft", "known_error": "On alloys and other crystals with few anions or none in our tests, it missed measured formation enthalpies by 0.05 eV per atom and volumes by 1.5% on average. Its competing phases and elements may have used any of our builds. Put on one zero, their energies agreed within 0.13 meV per atom in nine of ten, but about one magnetic run in fifty ended in another state."}, "notes": ["A learned potential took the relaxation's first steps, and DFT finished it. No distortion of lower symmetry was looked for, except any that an order of spins or orbitals brings, so the crystal may be unstable against one.", "The hull is built from a list of measured and predicted phases of these elements, in the same method. Most of those were relaxed by a learned potential and then loosely by DFT, which in a few left the potential's cell as it was.", "In our tests the cohesive energies of 22 transition metals missed by 0.4 eV per atom on average, and a compound carries its elements' errors in proportion.", "The states at the Fermi level are averaged over about 0.1 eV.", "A label such as Ti1 counts that element's sites, in the structure's order.", "The formation energy is relative to ω-Ti (lower in r²SCAN than its usual form), hcp Ru and tetragonal In.", "Our list of phases has no other structure of this formula, so none was compared."], "values": {"formation_energy_eV_per_atom": -0.713, "energy_above_hull_meV_per_atom": 0, "cohesive_energy_eV_per_atom": 5.97, "band_gap_eV": 0.0, "states_at_fermi_level_per_eV_per_atom": 0.23, "unenhanced_sommerfeld_coefficient_mJ_per_K2_per_mol_of_atoms": 0.54, "density_g_per_cm3": 9.09, "volume_Å3_per_atom": 14.83, "magnetic_order": "none", "dimensions_of_bonding": 3, "is_polar": false, "nearest_neighbours_Å": {"Ti–Ru": 2.58, "Ru–In": 2.81}, "neighbours": {"Ti1": "8 Ru (4 at 2.64 and 4 at 2.67 Å) and 6 Ti (4 at 3.08 and 2 at 3.09 Å)", "Ti2": "8 Ru (4 at 2.58 and 4 at 2.71 Å), 5 Ti (4 at 3.08 and 1 at 3.09 Å) and 1 In at 3.16 Å", "Ru1": "8 Ti at 2.67 Å and 6 Ru (2 at 3.03 and 4 at 3.08 Å)", "Ru2": "8 Ti (4 at 2.64 and 4 at 2.71 Å) and 6 Ru (1 at 2.99, 1 at 3.03 and 4 at 3.08 Å)", "Ru3": "4 Ti at 2.58 Å, 4 In at 2.81 Å and 5 Ru (1 at 2.99 and 4 at 3.08 Å)", "In": "8 Ru at 2.81 Å, 4 In at 3.08 Å and 2 Ti at 3.16 Å"}, "lowest_mixture_of_other_formulas": [{"formula": "TiRu", "space_group": "Pm-3m", "share_of_atoms": 0.8, "formation_energy_eV_per_atom": -0.839, "structure_is_from": "the Materials Project"}, {"formula": "RuIn3", "space_group": "P4_2/mnm", "share_of_atoms": 0.133, "formation_energy_eV_per_atom": -0.243, "structure_is_from": "the Materials Project"}, {"formula": "Ru", "share_of_atoms": 0.067}], "energy_above_that_mixture_meV_per_atom": -9}, "structure": {"cell": {"a": 3.084, "c": 15.596}, "sites": [["Ti", "2g", 0, 0, 0.0992], ["Ti", "2g", 0, 0, 0.2974], ["Ru", "1c", 0.5, 0.5, 0], ["Ru", "2h", 0.5, 0.5, 0.194], ["Ru", "2h", 0.5, 0.5, 0.386], ["In", "1b", 0, 0, 0.5]], "relaxed_in": "r²SCAN", "before_relaxation": {"source": "a calculated one from the Alexandria database", "space_group": "P4/mmm", "cell": {"a": 3.102, "c": 15.678}, "sites": [["Ti", "2g", 0, 0, 0.0991], ["Ti", "2g", 0, 0, 0.2971], ["Ru", "1c", 0.5, 0.5, 0], ["Ru", "2h", 0.5, 0.5, 0.1937], ["Ru", "2h", 0.5, 0.5, 0.3853], ["In", "1b", 0, 0, 0.5]]}}, "notes_on_the_results": {"notes": ["No lower state came from starting with parallel spins."]}, "run_times": {"relaxation_and_ground_state": ["The learned potential PET-MAD, first guess at the structure, which DFT may not use (10 atoms): 11 s on 4 vCPUs (AMD EPYC).", "r²SCAN single point, 5 runs (10 atoms): from 9 s (256 k-points, light settings) to 16 s (256 k-points, spin-polarised, light settings) on 4 vCPUs (AMD EPYC), summing to 66 s.", "r²SCAN relaxation, 2 runs (10 atoms): 10 s (288 k-points, 6 steps) and 14 s (576 k-points, 5 steps) on 16 vCPUs (AMD EPYC).", "r²SCAN single point with band energies (10 atoms, 324 k-points, bands at 162 k-points): 10 s on 16 vCPUs (AMD EPYC).", "Together these used 14 vCPU-minutes."]}}